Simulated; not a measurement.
{"material": "amorphous HfSrO₃ on GaN", "family": "amorphous insulators on GaN and silicon carbide", "design": {"channel": "GaN", "host": "Sr", "guest": "Hf", "share": 0.5, "nitrogen": 0}, "what": "one periodic stack of amorphous HfSrO₃ and GaN(0001), with two interfaces", "formula": "Ga120Hf21Sr21H18N120O72", "method": "Quenched from the melt with the learned potential PET-MAD, and partly relaxed in r²SCAN with the channel's inner planes held. The barriers use this stack's line-up, HSE06 edges for the channel, and dielectric-dependent PBE0 edges for the vibrating glass. The channel is two mirrored halves, whose backs are capped with hydrogen and face each other across a gap.", "check_against_measurements": {"summary": "Barriers for holes were compared with 18 photoemission values from three groups, mostly of simple oxides on GaN. A change of insulator within one group's values was 0.63 eV off, against 1.03 eV for predicting no change, but among the metal oxides alone it was hardly better than predicting no change. Barriers for electrons failed the same check (1.6 eV off, no better than no change), and oxynitrides, the interface's own dipole and the other properties are unchecked.", "properties": {"barrier for holes": {"bar": "missed, with an error in a change of 0.63 eV, where 0.5 was allowed and predicting no change gives 1.03", "least_change_taken_as_resolved": "0.65 eV"}}, "failed": {"barrier for electrons": "an error in a change of 1.63 eV, against a bar of 0.50 and 1.60 for predicting no change"}}, "known_limit": "Against 12 measured cases on GaN and SiC, ten of this method's conduction edges were within about 0.8 eV, as often high as low. MgO's was about 3 eV too low, and that of an oxide of Al and Ti 1.5 eV too high. So a change in the barrier for electrons between insulators was no better than predicting none.", "caveats": ["By our own rule, a cell is partly crystallised if its cations' strongest Bragg peak is over half a perfect crystal's. Glassy ones have 0.15 to 0.4 of it, and some lie between.", "The hybrid's gaps of these glasses can miss those of real films by about 2 eV either way. Silica's is 9.9 eV against a measured 8.9 (Afanas'ev and Stesmans, 2000), and MgO's barriers on GaN are 2.3 eV for holes and 0.1 for electrons, against a measured 1.2 and 2.8 (Supardan and colleagues, 2019)."], "against_photoemission": "This very pair wasn't compared. In the check's HfO₂ on GaN, the barrier for holes is 0.31 eV above the median of 2 series of measurements (whose values span 1.3 eV). This design may miss by another amount.", "quench_ps": 13.8, "partly_crystallised": false, "strongest_bragg_peak_of_the_cations": 0.204, "barriers_ev": {"electrons": 1.892, "holes": 0.592}, "r2scan_gap_at_one_k_point_ev": 2.018, "largest_force_left_ev_angstrom": 0.089, "structure_from_learned_potential": {"lattice_angstrom": [[9.567, 5.524, 0.0], [-9.567, 5.524, 0.0], [0.0, 0.0, 48.283]], "sites_fractional": [["Ga", 0.0001, 0.4977, 0.5818], ["Ga", 0.1646, 0.8324, 0.5785], ["Ga", 0.0012, 0.9985, 0.5803], ["Ga", 0.1675, 0.3305, 0.581], ["Ga", 0.334, 0.6697, 0.5812], ["Ga", 0.336, 0.1681, 0.5826], ["Ga", 0.4982, 0.4999, 0.5801], ["Ga", 0.6696, 0.836, 0.5729], ["Ga", 0.4968, 0.0008, 0.5824], ["Ga", 0.6671, 0.332, 0.5821], ["Ga", 0.8321, 0.6632, 0.5809], ["Ga", 0.8292, 0.1625, 0.584], ["N", 0.1673, 0.6656, 0.5674], ["N", 0.3322, 0.0013, 0.5676], ["N", 0.1681, 0.1654, 0.568], ["N", 0.3313, 0.5019, 0.5676], ["N", 0.5006, 0.8347, 0.568], ["N", 0.5026, 0.335, 0.5678], ["N", 0.6676, 0.6668, 0.5674], ["N", 0.8365, 0.0018, 0.5669], ["N", 0.6643, 0.1643, 0.5686], ["N", 0.8341, 0.4987, 0.5681], ["N", 0.9958, 0.8296, 0.5669], ["N", 0.9975, 0.3279, 0.5688], ["Ga", 0.1662, 0.6657, 0.5271], ["Ga", 0.3336, 0.0012, 0.5274], ["Ga", 0.1678, 0.167, 0.5275], ["Ga", 0.3325, 0.5001, 0.5273], ["Ga", 0.4978, 0.8337, 0.5266], ["Ga", 0.5005, 0.3327, 0.5276], ["Ga", 0.667, 0.6647, 0.5263], ["Ga", 0.8361, 0.0031, 0.5264], ["Ga", 0.6667, 0.1666, 0.5282], ["Ga", 0.8335, 0.4992, 0.5276], ["Ga", 0.9992, 0.8327, 0.5269], ["Ga", 0.9995, 0.3323, 0.5281], ["N", 0.0, 0.5, 0.5141], ["N", 0.1667, 0.8333, 0.5141], ["N", 0.0, 0.0, 0.5141], ["N", 0.1667, 0.3333, 0.5141], ["N", 0.3333, 0.6667, 0.5141], ["N", 0.3333, 0.1667, 0.5141], ["N", 0.5, 0.5, 0.5141], ["N", 0.6667, 0.8333, 0.5141], ["N", 0.5, 0.0, 0.5141], ["N", 0.6667, 0.3333, 0.5141], ["N", 0.8333, 0.6667, 0.5141], ["N", 0.8333, 0.1667, 0.5141], ["Ga", 0.0, 0.5, 0.4735], ["Ga", 0.1667, 0.8333, 0.4735], ["Ga", 0.0, 0.0, 0.4735], ["Ga", 0.1667, 0.3333, 0.4735], ["Ga", 0.3333, 0.6667, 0.4735], ["Ga", 0.3333, 0.1667, 0.4735], ["Ga", 0.5, 0.5, 0.4735], ["Ga", 0.6667, 0.8333, 0.4735], ["Ga", 0.5, 0.0, 0.4735], ["Ga", 0.6667, 0.3333, 0.4735], ["Ga", 0.8333, 0.6667, 0.4735], ["Ga", 0.8333, 0.1667, 0.4735], ["N", 0.1667, 0.6667, 0.4603], ["N", 0.3333, 1.0, 0.4603], ["N", 0.1667, 0.1667, 0.4603], ["N", 0.3333, 0.5, 0.4603], ["N", 0.5, 0.8333, 0.4603], ["N", 0.5, 0.3333, 0.4603], ["N", 0.6667, 0.6667, 0.4603], ["N", 0.8333, 1.0, 0.4603], ["N", 0.6667, 0.1667, 0.4603], ["N", 0.8333, 0.5, 0.4603], ["N", 0.0, 0.8333, 0.4603], ["N", 1.0, 0.3333, 0.4603], ["Ga", 0.1667, 0.6667, 0.4197], ["Ga", 0.3333, 1.0, 0.4197], ["Ga", 0.1667, 0.1667, 0.4197], ["Ga", 0.3333, 0.5, 0.4197], ["Ga", 0.5, 0.8333, 0.4197], ["Ga", 0.5, 0.3333, 0.4197], ["Ga", 0.6667, 0.6667, 0.4197], ["Ga", 0.8333, 1.0, 0.4197], ["Ga", 0.6667, 0.1667, 0.4197], ["Ga", 0.8333, 0.5, 0.4197], ["Ga", 0.0, 0.8333, 0.4197], ["Ga", 1.0, 0.3333, 0.4197], ["N", 0.0, 0.5, 0.4065], ["N", 0.1667, 0.8333, 0.4065], ["N", 0.0, 0.0, 0.4065], ["N", 0.1667, 0.3333, 0.4065], ["N", 0.3333, 0.6667, 0.4065], ["N", 0.3333, 0.1667, 0.4065], ["N", 0.5, 0.5, 0.4065], ["N", 0.6667, 0.8333, 0.4065], ["N", 0.5, 0.0, 0.4065], ["N", 0.6667, 0.3333, 0.4065], ["N", 0.8333, 0.6667, 0.4065], ["N", 0.8333, 0.1667, 0.4065], ["Ga", 0.0, 0.5, 0.3659], ["Ga", 0.1667, 0.8333, 0.3659], ["Ga", 0.0, 0.0, 0.3659], ["Ga", 0.1667, 0.3333, 0.3659], ["Ga", 0.3333, 0.6667, 0.3659], ["Ga", 0.3333, 0.1667, 0.3659], ["Ga", 0.5, 0.5, 0.3659], ["Ga", 0.6667, 0.8333, 0.3659], ["Ga", 0.5, 0.0, 0.3659], ["Ga", 0.6667, 0.3333, 0.3659], ["Ga", 0.8333, 0.6667, 0.3659], ["Ga", 0.8333, 0.1667, 0.3659], ["N", 0.1667, 0.6667, 0.3527], ["N", 0.3333, 1.0, 0.3527], ["N", 0.1667, 0.1667, 0.3527], ["N", 0.3333, 0.5, 0.3527], ["N", 0.5, 0.8333, 0.3527], ["N", 0.5, 0.3333, 0.3527], ["N", 0.6667, 0.6667, 0.3527], ["N", 0.8333, 1.0, 0.3527], ["N", 0.6667, 0.1667, 0.3527], ["N", 0.8333, 0.5, 0.3527], ["N", 0.0, 0.8333, 0.3527], ["N", 1.0, 0.3333, 0.3527], ["H", 0.3333, 1.0, 0.3316], ["H", 0.1667, 0.1667, 0.3316], ["H", 0.3333, 0.5, 0.3316], ["H", 0.5, 0.8333, 0.3316], ["H", 0.6667, 0.6667, 0.3316], ["H", 0.6667, 0.1667, 0.3316], ["H", 0.8333, 0.5, 0.3316], ["H", 0.0, 0.8333, 0.3316], ["H", 1.0, 0.3333, 0.3316], ["Ga", 0.0261, 0.5112, 0.9991], ["Ga", 0.1647, 0.8403, 0.0002], ["Ga", 0.9966, 0.9987, 0.0039], ["Ga", 0.1676, 0.3332, 0.0068], ["Ga", 0.3144, 0.6535, 0.0003], ["Ga", 0.3403, 0.1731, 0.0009], ["Ga", 0.5054, 0.5108, 0.9977], ["Ga", 0.669, 0.8367, 0.9983], ["Ga", 0.4995, 0.9987, 0.9997], ["Ga", 0.6789, 0.3303, 0.9975], ["Ga", 0.8307, 0.6639, 0.9996], ["Ga", 0.8319, 0.1637, 0.999], ["N", 0.1691, 0.6812, 0.0159], ["N", 0.3351, 0.0044, 0.0132], ["N", 0.1701, 0.1677, 0.0147], ["N", 0.3356, 0.499, 0.0136], ["N", 0.4931, 0.8237, 0.0109], ["N", 0.5112, 0.3427, 0.0108], ["N", 0.6674, 0.6709, 0.0134], ["N", 0.8303, 0.0003, 0.0143], ["N", 0.6676, 0.1631, 0.0137], ["N", 0.8458, 0.4998, 0.0108], ["N", 0.9958, 0.8311, 0.0141], ["N", 0.9996, 0.3325, 0.0128], ["Ga", 0.1667, 0.6686, 0.0549], ["Ga", 0.3336, 0.9998, 0.0537], ["Ga", 0.1676, 0.1659, 0.0552], ["Ga", 0.3361, 0.5018, 0.0545], ["Ga", 0.4995, 0.8321, 0.0527], ["Ga", 0.5029, 0.3358, 0.0526], ["Ga", 0.667, 0.6678, 0.0534], ["Ga", 0.8316, 0.9997, 0.0542], ["Ga", 0.6666, 0.1664, 0.0536], ["Ga", 0.8351, 0.4999, 0.0525], ["Ga", 0.9994, 0.8316, 0.0542], ["Ga", 0.9976, 0.333, 0.0542], ["N", 0.0, 0.5, 0.067], ["N", 0.1667, 0.8333, 0.067], ["N", 0.0, 0.0, 0.067], ["N", 0.1667, 0.3333, 0.067], ["N", 0.3333, 0.6667, 0.067], ["N", 0.3333, 0.1667, 0.067], ["N", 0.5, 0.5, 0.067], ["N", 0.6667, 0.8333, 0.067], ["N", 0.5, 0.0, 0.067], ["N", 0.6667, 0.3333, 0.067], ["N", 0.8333, 0.6667, 0.067], ["N", 0.8333, 0.1667, 0.067], ["Ga", 0.0, 0.5, 0.1076], ["Ga", 0.1667, 0.8333, 0.1076], ["Ga", 0.0, 0.0, 0.1076], ["Ga", 0.1667, 0.3333, 0.1076], ["Ga", 0.3333, 0.6667, 0.1076], ["Ga", 0.3333, 0.1667, 0.1076], ["Ga", 0.5, 0.5, 0.1076], ["Ga", 0.6667, 0.8333, 0.1076], ["Ga", 0.5, 0.0, 0.1076], ["Ga", 0.6667, 0.3333, 0.1076], ["Ga", 0.8333, 0.6667, 0.1076], ["Ga", 0.8333, 0.1667, 0.1076], ["N", 0.1667, 0.6667, 0.1208], ["N", 0.3333, 1.0, 0.1208], ["N", 0.1667, 0.1667, 0.1208], ["N", 0.3333, 0.5, 0.1208], ["N", 0.5, 0.8333, 0.1208], ["N", 0.5, 0.3333, 0.1208], ["N", 0.6667, 0.6667, 0.1208], ["N", 0.8333, 1.0, 0.1208], ["N", 0.6667, 0.1667, 0.1208], ["N", 0.8333, 0.5, 0.1208], ["N", 0.0, 0.8333, 0.1208], ["N", 1.0, 0.3333, 0.1208], ["Ga", 0.1667, 0.6667, 0.1614], ["Ga", 0.3333, 1.0, 0.1614], ["Ga", 0.1667, 0.1667, 0.1614], ["Ga", 0.3333, 0.5, 0.1614], ["Ga", 0.5, 0.8333, 0.1614], ["Ga", 0.5, 0.3333, 0.1614], ["Ga", 0.6667, 0.6667, 0.1614], ["Ga", 0.8333, 1.0, 0.1614], ["Ga", 0.6667, 0.1667, 0.1614], ["Ga", 0.8333, 0.5, 0.1614], ["Ga", 0.0, 0.8333, 0.1614], ["Ga", 1.0, 0.3333, 0.1614], ["N", 0.0, 0.5, 0.1746], ["N", 0.1667, 0.8333, 0.1746], ["N", 0.0, 0.0, 0.1746], ["N", 0.1667, 0.3333, 0.1746], ["N", 0.3333, 0.6667, 0.1746], ["N", 0.3333, 0.1667, 0.1746], ["N", 0.5, 0.5, 0.1746], ["N", 0.6667, 0.8333, 0.1746], ["N", 0.5, 0.0, 0.1746], ["N", 0.6667, 0.3333, 0.1746], ["N", 0.8333, 0.6667, 0.1746], ["N", 0.8333, 0.1667, 0.1746], ["Ga", 0.0, 0.5, 0.2152], ["Ga", 0.1667, 0.8333, 0.2152], ["Ga", 0.0, 0.0, 0.2152], ["Ga", 0.1667, 0.3333, 0.2152], ["Ga", 0.3333, 0.6667, 0.2152], ["Ga", 0.3333, 0.1667, 0.2152], ["Ga", 0.5, 0.5, 0.2152], ["Ga", 0.6667, 0.8333, 0.2152], ["Ga", 0.5, 0.0, 0.2152], ["Ga", 0.6667, 0.3333, 0.2152], ["Ga", 0.8333, 0.6667, 0.2152], ["Ga", 0.8333, 0.1667, 0.2152], ["N", 0.1667, 0.6667, 0.2284], ["N", 0.3333, 1.0, 0.2284], ["N", 0.1667, 0.1667, 0.2284], ["N", 0.3333, 0.5, 0.2284], ["N", 0.5, 0.8333, 0.2284], ["N", 0.5, 0.3333, 0.2284], ["N", 0.6667, 0.6667, 0.2284], ["N", 0.8333, 1.0, 0.2284], ["N", 0.6667, 0.1667, 0.2284], ["N", 0.8333, 0.5, 0.2284], ["N", 0.0, 0.8333, 0.2284], ["N", 1.0, 0.3333, 0.2284], ["H", 0.3333, 1.0, 0.2495], ["H", 0.1667, 0.1667, 0.2495], ["H", 0.3333, 0.5, 0.2495], ["H", 0.5, 0.8333, 0.2495], ["H", 0.6667, 0.6667, 0.2495], ["H", 0.6667, 0.1667, 0.2495], ["H", 0.8333, 0.5, 0.2495], ["H", 0.0, 0.8333, 0.2495], ["H", 1.0, 0.3333, 0.2495], ["O", 0.3358, 0.6879, 0.6207], ["O", 0.5246, 0.2585, 0.725], ["O", 0.6871, 0.3387, 0.6201], ["O", 0.3378, 0.5017, 0.6653], ["O", 0.7687, 0.0573, 0.6866], ["Hf", 0.1812, 0.5005, 0.6389], ["O", 0.7142, 0.026, 0.8183], ["Sr", 0.0969, 0.0044, 0.8728], ["O", 0.8353, 0.1517, 0.961], ["O", 0.5755, 0.1036, 0.8557], ["O", 0.9518, 0.806, 0.7818], ["O", 0.0561, 0.3707, 0.6692], ["O", 0.8165, 0.737, 0.7194], ["Sr", 0.5431, 0.8806, 0.7789], ["O", 0.4626, 0.9739, 0.6195], ["O", 0.8493, 0.8934, 0.8604], ["Sr", 0.3368, 0.0838, 0.6973], ["Sr", 0.9708, 0.1258, 0.6524], ["Sr", 0.6371, 0.3512, 0.8656], ["O", 0.9025, 0.8852, 0.6731], ["O", 0.157, 0.8939, 0.6679], ["O", 0.2624, 0.2392, 0.6757], ["O", 0.3264, 0.1805, 0.9626], ["Sr", 0.8799, 0.9501, 0.8142], ["O", 0.8781, 0.8449, 0.9198], ["Sr", 0.5227, 0.5081, 0.8046], ["O", 0.3018, 0.8293, 0.8688], ["Sr", 0.3163, 0.7834, 0.9357], ["Hf", 0.6714, 0.6895, 0.9366], ["O", 0.7056, 0.5511, 0.9093], ["Hf", 0.1214, 0.6515, 0.8671], ["O", 0.0386, 0.3083, 0.7706], ["O", 0.0214, 0.4966, 0.6192], ["O", 0.4102, 0.9672, 0.7408], ["O", 0.0824, 0.6264, 0.8254], ["O", 0.621, 0.73, 0.8987], ["Sr", 0.5699, 0.4878, 0.7173], ["Hf", 0.3003, 0.8442, 0.644], ["O", 0.3214, 0.4225, 0.7313], ["O", 0.1936, 0.6545, 0.6675], ["O", 0.0396, 0.17, 0.7129], ["Sr", 0.1038, 0.1128, 0.7585], ["O", 0.6711, 0.1722, 0.7726], ["Hf", 0.3387, 0.1215, 0.8174], ["Sr", 0.1845, 0.8224, 0.7672], ["O", 0.7903, 0.6389, 0.9629], ["O", 0.1354, 0.0685, 0.8207], ["O", 0.0836, 0.1293, 0.9184], ["O", 0.3236, 0.1552, 0.7749], ["Sr", 0.5498, 0.7042, 0.6488], ["O", 0.2437, 0.9781, 0.91], ["O", 0.8056, 0.1176, 0.62], ["Hf", 0.1871, 0.3457, 0.6986], ["Sr", 0.9571, 0.6688, 0.9285], ["Hf", 0.4893, 0.1498, 0.7585], ["O", 0.6762, 0.5436, 0.7647], ["O", 0.5027, 0.9919, 0.9622], ["Sr", 0.5333, 0.3565, 0.9385], ["O", 0.8106, 0.3855, 0.6775], ["O", 0.1464, 0.8248, 0.6166], ["O", 0.2989, 0.682, 0.7591], ["Hf", 0.172, 0.0312, 0.9426], ["O", 0.1162, 0.6103, 0.9103], ["O", 0.5028, 0.547, 0.9597], ["O", 0.9945, 0.9777, 0.6179], ["O", 0.5327, 0.2891, 0.8157], ["O", 0.4209, 0.0081, 0.802], ["O", 0.1316, 0.9532, 0.7276], ["O", 0.1527, 0.8527, 0.9617], ["O", 0.9651, 0.7054, 0.8753], ["Hf", 0.0085, 0.8071, 0.7024], ["O", 0.7863, 0.9412, 0.7454], ["Hf", 0.7706, 0.9001, 0.7042], ["Sr", 0.06, 0.3935, 0.8213], ["O", 0.0957, 0.4542, 0.7193], ["Hf", 0.2232, 0.4767, 0.7603], ["Hf", 0.4156, 0.0251, 0.8837], ["O", 0.1948, 0.3416, 0.6198], ["Sr", 0.6595, 0.9423, 0.8712], ["O", 0.9301, 0.6492, 0.6683], ["Hf", 0.0127, 0.5218, 0.689], ["Hf", 0.7743, 0.7042, 0.8771], ["Sr", 0.6534, 0.1339, 0.6528], ["Hf", 0.6474, 0.1204, 0.9349], ["O", 0.0104, 0.0172, 0.9665], ["O", 0.4992, 0.5213, 0.6173], ["O", 0.3561, 0.198, 0.6198], ["Sr", 0.8589, 0.2146, 0.7356], ["O", 0.6617, 0.7577, 0.7913], ["O", 0.428, 0.9413, 0.6746], ["O", 0.8045, 0.1119, 0.91], ["O", 0.6897, 0.5785, 0.8453], ["O", 0.5762, 0.4478, 0.6647], ["Sr", 0.364, 0.7609, 0.7108], ["Hf", 0.7557, 0.4837, 0.6487], ["Hf", 0.8837, 0.0219, 0.9357], ["O", 0.1747, 0.5549, 0.9712], ["O", 0.5153, 0.9526, 0.9094], ["Hf", 0.6533, 0.1647, 0.8164], ["O", 0.5794, 0.7504, 0.6983], ["O", 0.8257, 0.6588, 0.6201], ["Sr", 0.0669, 0.3743, 0.9116], ["O", 0.3491, 0.1376, 0.8603], ["O", 0.2967, 0.4681, 0.7962], ["O", 0.683, 0.2944, 0.9603], ["O", 0.1119, 0.4624, 0.8673], ["O", 0.0563, 0.6711, 0.7182], ["Hf", 0.9927, 0.8268, 0.64], ["Sr", 0.8592, 0.5728, 0.8116], ["Hf", 0.7795, 0.7467, 0.7617], ["O", 0.5637, 0.2057, 0.9084], ["O", 0.7041, 0.8595, 0.9594], ["O", 0.8102, 0.3446, 0.828], ["Hf", 0.381, 0.3542, 0.643]]}, "structure_after_r2scan": {"lattice_angstrom": [[9.567, 5.524, 0.0], [-9.567, 5.524, 0.0], [0.0, 0.0, 48.283]], "sites_fractional": [["Ga", 0.999, 0.4974, 0.5817], ["Ga", 0.1635, 0.8322, 0.5788], ["Ga", 0.9999, 0.9978, 0.5807], ["Ga", 0.1663, 0.3297, 0.5811], ["Ga", 0.3326, 0.6687, 0.5814], ["Ga", 0.3353, 0.1679, 0.5827], ["Ga", 0.4974, 0.4997, 0.5805], ["Ga", 0.6695, 0.8362, 0.5732], ["Ga", 0.4956, 0.9999, 0.5826], ["Ga", 0.6664, 0.3315, 0.5823], ["Ga", 0.8312, 0.6625, 0.5811], ["Ga", 0.8282, 0.1618, 0.5842], ["N", 0.1666, 0.6658, 0.5674], ["N", 0.3313, 0.0009, 0.5677], ["N", 0.1671, 0.1646, 0.5681], ["N", 0.3305, 0.5013, 0.5677], ["N", 0.4998, 0.8339, 0.568], ["N", 0.5019, 0.3349, 0.568], ["N", 0.6669, 0.6665, 0.5674], ["N", 0.8362, 0.0019, 0.5669], ["N", 0.6635, 0.1637, 0.5687], ["N", 0.8331, 0.4983, 0.5681], ["N", 0.9949, 0.8293, 0.567], ["N", 0.9969, 0.3277, 0.5688], ["Ga", 0.1661, 0.6659, 0.5273], ["Ga", 0.3335, 0.0012, 0.5276], ["Ga", 0.1676, 0.1668, 0.5278], ["Ga", 0.3324, 0.5, 0.5275], ["Ga", 0.4977, 0.8337, 0.5268], ["Ga", 0.5004, 0.3328, 0.5278], ["Ga", 0.6669, 0.6647, 0.5265], ["Ga", 0.8362, 0.0032, 0.5266], ["Ga", 0.6665, 0.1665, 0.5283], ["Ga", 0.8333, 0.4992, 0.5278], ["Ga", 0.9991, 0.8328, 0.5271], ["Ga", 0.9993, 0.3322, 0.5283], ["N", 0.0, 0.5, 0.5141], ["N", 0.1667, 0.8333, 0.5141], ["N", 0.0, 0.0, 0.5141], ["N", 0.1667, 0.3333, 0.5141], ["N", 0.3333, 0.6667, 0.5141], ["N", 0.3333, 0.1667, 0.5141], ["N", 0.5, 0.5, 0.5141], ["N", 0.6667, 0.8333, 0.5141], ["N", 0.5, 0.0, 0.5141], ["N", 0.6667, 0.3333, 0.5141], ["N", 0.8333, 0.6667, 0.5141], ["N", 0.8333, 0.1667, 0.5141], ["Ga", 0.0, 0.5, 0.4735], ["Ga", 0.1667, 0.8333, 0.4735], ["Ga", 0.0, 0.0, 0.4735], ["Ga", 0.1667, 0.3333, 0.4735], ["Ga", 0.3333, 0.6667, 0.4735], ["Ga", 0.3333, 0.1667, 0.4735], ["Ga", 0.5, 0.5, 0.4735], ["Ga", 0.6667, 0.8333, 0.4735], ["Ga", 0.5, 0.0, 0.4735], ["Ga", 0.6667, 0.3333, 0.4735], ["Ga", 0.8333, 0.6667, 0.4735], ["Ga", 0.8333, 0.1667, 0.4735], ["N", 0.1667, 0.6667, 0.4603], ["N", 0.3333, 1.0, 0.4603], ["N", 0.1667, 0.1667, 0.4603], ["N", 0.3333, 0.5, 0.4603], ["N", 0.5, 0.8333, 0.4603], ["N", 0.5, 0.3333, 0.4603], ["N", 0.6667, 0.6667, 0.4603], ["N", 0.8333, 1.0, 0.4603], ["N", 0.6667, 0.1667, 0.4603], ["N", 0.8333, 0.5, 0.4603], ["N", 0.0, 0.8333, 0.4603], ["N", 1.0, 0.3333, 0.4603], ["Ga", 0.1667, 0.6667, 0.4197], ["Ga", 0.3333, 1.0, 0.4197], ["Ga", 0.1667, 0.1667, 0.4197], ["Ga", 0.3333, 0.5, 0.4197], ["Ga", 0.5, 0.8333, 0.4197], ["Ga", 0.5, 0.3333, 0.4197], ["Ga", 0.6667, 0.6667, 0.4197], ["Ga", 0.8333, 1.0, 0.4197], ["Ga", 0.6667, 0.1667, 0.4197], ["Ga", 0.8333, 0.5, 0.4197], ["Ga", 0.0, 0.8333, 0.4197], ["Ga", 1.0, 0.3333, 0.4197], ["N", 0.0, 0.5, 0.4065], ["N", 0.1667, 0.8333, 0.4065], ["N", 0.0, 0.0, 0.4065], ["N", 0.1667, 0.3333, 0.4065], ["N", 0.3333, 0.6667, 0.4065], ["N", 0.3333, 0.1667, 0.4065], ["N", 0.5, 0.5, 0.4065], ["N", 0.6667, 0.8333, 0.4065], ["N", 0.5, 0.0, 0.4065], ["N", 0.6667, 0.3333, 0.4065], ["N", 0.8333, 0.6667, 0.4065], ["N", 0.8333, 0.1667, 0.4065], ["Ga", 0.0, 0.5, 0.3659], ["Ga", 0.1667, 0.8333, 0.3659], ["Ga", 0.0, 0.0, 0.3659], ["Ga", 0.1667, 0.3333, 0.3659], ["Ga", 0.3333, 0.6667, 0.3659], ["Ga", 0.3333, 0.1667, 0.3659], ["Ga", 0.5, 0.5, 0.3659], ["Ga", 0.6667, 0.8333, 0.3659], ["Ga", 0.5, 0.0, 0.3659], ["Ga", 0.6667, 0.3333, 0.3659], ["Ga", 0.8333, 0.6667, 0.3659], ["Ga", 0.8333, 0.1667, 0.3659], ["N", 0.1667, 0.6667, 0.3527], ["N", 0.3333, 1.0, 0.3527], ["N", 0.1667, 0.1667, 0.3527], ["N", 0.3333, 0.5, 0.3527], ["N", 0.5, 0.8333, 0.3527], ["N", 0.5, 0.3333, 0.3527], ["N", 0.6667, 0.6667, 0.3527], ["N", 0.8333, 1.0, 0.3527], ["N", 0.6667, 0.1667, 0.3527], ["N", 0.8333, 0.5, 0.3527], ["N", 0.0, 0.8333, 0.3527], ["N", 1.0, 0.3333, 0.3527], ["H", 0.3333, 1.0, 0.3316], ["H", 0.1667, 0.1667, 0.3316], ["H", 0.3333, 0.5, 0.3316], ["H", 0.5, 0.8333, 0.3316], ["H", 0.6667, 0.6667, 0.3316], ["H", 0.6667, 0.1667, 0.3316], ["H", 0.8333, 0.5, 0.3316], ["H", 0.0, 0.8333, 0.3316], ["H", 1.0, 0.3333, 0.3316], ["Ga", 0.0253, 0.5105, 0.9992], ["Ga", 0.1637, 0.8395, 0.0002], ["Ga", 0.996, 0.9985, 0.0038], ["Ga", 0.1677, 0.3343, 0.0058], ["Ga", 0.315, 0.6537, 0.0004], ["Ga", 0.339, 0.1722, 0.0007], ["Ga", 0.505, 0.51, 0.9977], ["Ga", 0.6684, 0.8358, 0.9982], ["Ga", 0.4986, 0.998, 0.9996], ["Ga", 0.6774, 0.3291, 0.9973], ["Ga", 0.83, 0.6636, 0.9994], ["Ga", 0.8309, 0.1629, 0.9989], ["N", 0.169, 0.6807, 0.0159], ["N", 0.3343, 0.004, 0.0132], ["N", 0.1695, 0.1684, 0.0144], ["N", 0.3357, 0.4991, 0.0138], ["N", 0.4934, 0.824, 0.0111], ["N", 0.51, 0.3415, 0.0108], ["N", 0.6671, 0.6705, 0.0134], ["N", 0.8297, 0.9997, 0.0143], ["N", 0.6667, 0.1624, 0.0137], ["N", 0.8447, 0.4991, 0.0108], ["N", 0.9952, 0.8307, 0.0141], ["N", 0.9991, 0.332, 0.0129], ["Ga", 0.1667, 0.6687, 0.0549], ["Ga", 0.3335, 0.9998, 0.0535], ["Ga", 0.1676, 0.1662, 0.0549], ["Ga", 0.3358, 0.5015, 0.0544], ["Ga", 0.4995, 0.832, 0.0526], ["Ga", 0.5028, 0.3356, 0.0524], ["Ga", 0.667, 0.6678, 0.0533], ["Ga", 0.8314, 0.9996, 0.0541], ["Ga", 0.6664, 0.1663, 0.0534], ["Ga", 0.835, 0.4997, 0.0523], ["Ga", 0.9991, 0.8315, 0.054], ["Ga", 0.9977, 0.3328, 0.0541], ["N", 0.0, 0.5, 0.067], ["N", 0.1667, 0.8333, 0.067], ["N", 0.0, 0.0, 0.067], ["N", 0.1667, 0.3333, 0.067], ["N", 0.3333, 0.6667, 0.067], ["N", 0.3333, 0.1667, 0.067], ["N", 0.5, 0.5, 0.067], ["N", 0.6667, 0.8333, 0.067], ["N", 0.5, 0.0, 0.067], ["N", 0.6667, 0.3333, 0.067], ["N", 0.8333, 0.6667, 0.067], ["N", 0.8333, 0.1667, 0.067], ["Ga", 0.0, 0.5, 0.1076], ["Ga", 0.1667, 0.8333, 0.1076], ["Ga", 0.0, 0.0, 0.1076], ["Ga", 0.1667, 0.3333, 0.1076], ["Ga", 0.3333, 0.6667, 0.1076], ["Ga", 0.3333, 0.1667, 0.1076], ["Ga", 0.5, 0.5, 0.1076], ["Ga", 0.6667, 0.8333, 0.1076], ["Ga", 0.5, 0.0, 0.1076], ["Ga", 0.6667, 0.3333, 0.1076], ["Ga", 0.8333, 0.6667, 0.1076], ["Ga", 0.8333, 0.1667, 0.1076], ["N", 0.1667, 0.6667, 0.1208], ["N", 0.3333, 1.0, 0.1208], ["N", 0.1667, 0.1667, 0.1208], ["N", 0.3333, 0.5, 0.1208], ["N", 0.5, 0.8333, 0.1208], ["N", 0.5, 0.3333, 0.1208], ["N", 0.6667, 0.6667, 0.1208], ["N", 0.8333, 1.0, 0.1208], ["N", 0.6667, 0.1667, 0.1208], ["N", 0.8333, 0.5, 0.1208], ["N", 0.0, 0.8333, 0.1208], ["N", 1.0, 0.3333, 0.1208], ["Ga", 0.1667, 0.6667, 0.1614], ["Ga", 0.3333, 1.0, 0.1614], ["Ga", 0.1667, 0.1667, 0.1614], ["Ga", 0.3333, 0.5, 0.1614], ["Ga", 0.5, 0.8333, 0.1614], ["Ga", 0.5, 0.3333, 0.1614], ["Ga", 0.6667, 0.6667, 0.1614], ["Ga", 0.8333, 1.0, 0.1614], ["Ga", 0.6667, 0.1667, 0.1614], ["Ga", 0.8333, 0.5, 0.1614], ["Ga", 0.0, 0.8333, 0.1614], ["Ga", 1.0, 0.3333, 0.1614], ["N", 0.0, 0.5, 0.1746], ["N", 0.1667, 0.8333, 0.1746], ["N", 0.0, 0.0, 0.1746], ["N", 0.1667, 0.3333, 0.1746], ["N", 0.3333, 0.6667, 0.1746], ["N", 0.3333, 0.1667, 0.1746], ["N", 0.5, 0.5, 0.1746], ["N", 0.6667, 0.8333, 0.1746], ["N", 0.5, 0.0, 0.1746], ["N", 0.6667, 0.3333, 0.1746], ["N", 0.8333, 0.6667, 0.1746], ["N", 0.8333, 0.1667, 0.1746], ["Ga", 0.0, 0.5, 0.2152], ["Ga", 0.1667, 0.8333, 0.2152], ["Ga", 0.0, 0.0, 0.2152], ["Ga", 0.1667, 0.3333, 0.2152], ["Ga", 0.3333, 0.6667, 0.2152], ["Ga", 0.3333, 0.1667, 0.2152], ["Ga", 0.5, 0.5, 0.2152], ["Ga", 0.6667, 0.8333, 0.2152], ["Ga", 0.5, 0.0, 0.2152], ["Ga", 0.6667, 0.3333, 0.2152], ["Ga", 0.8333, 0.6667, 0.2152], ["Ga", 0.8333, 0.1667, 0.2152], ["N", 0.1667, 0.6667, 0.2284], ["N", 0.3333, 1.0, 0.2284], ["N", 0.1667, 0.1667, 0.2284], ["N", 0.3333, 0.5, 0.2284], ["N", 0.5, 0.8333, 0.2284], ["N", 0.5, 0.3333, 0.2284], ["N", 0.6667, 0.6667, 0.2284], ["N", 0.8333, 1.0, 0.2284], ["N", 0.6667, 0.1667, 0.2284], ["N", 0.8333, 0.5, 0.2284], ["N", 0.0, 0.8333, 0.2284], ["N", 1.0, 0.3333, 0.2284], ["H", 0.3333, 1.0, 0.2495], ["H", 0.1667, 0.1667, 0.2495], ["H", 0.3333, 0.5, 0.2495], ["H", 0.5, 0.8333, 0.2495], ["H", 0.6667, 0.6667, 0.2495], ["H", 0.6667, 0.1667, 0.2495], ["H", 0.8333, 0.5, 0.2495], ["H", 0.0, 0.8333, 0.2495], ["H", 1.0, 0.3333, 0.2495], ["O", 0.3318, 0.6854, 0.6207], ["O", 0.5287, 0.2511, 0.7245], ["O", 0.6846, 0.3368, 0.6201], ["O", 0.3334, 0.4994, 0.6651], ["O", 0.7616, 0.049, 0.6867], ["Hf", 0.1757, 0.4972, 0.6389], ["O", 0.7044, 0.0157, 0.8185], ["Sr", 0.0914, 0.9998, 0.8723], ["O", 0.8318, 0.1478, 0.9611], ["O", 0.5688, 0.0961, 0.8557], ["O", 0.9412, 0.7941, 0.7826], ["O", 0.0515, 0.3699, 0.6693], ["O", 0.8094, 0.7309, 0.7195], ["Sr", 0.5347, 0.8723, 0.7793], ["O", 0.4595, 0.9722, 0.6195], ["O", 0.8442, 0.8881, 0.8605], ["Sr", 0.3331, 0.0793, 0.6977], ["Sr", 0.9665, 0.1232, 0.6535], ["Sr", 0.6331, 0.3455, 0.8656], ["O", 0.8964, 0.8807, 0.6733], ["O", 0.1524, 0.8921, 0.6683], ["O", 0.2635, 0.2394, 0.6762], ["O", 0.3228, 0.1765, 0.9625], ["Sr", 0.8726, 0.9418, 0.8139], ["O", 0.8725, 0.8414, 0.9199], ["Sr", 0.5136, 0.4974, 0.8042], ["O", 0.297, 0.8217, 0.8691], ["Sr", 0.3081, 0.7763, 0.9346], ["Hf", 0.6689, 0.6863, 0.9363], ["O", 0.7036, 0.5472, 0.9093], ["Hf", 0.1153, 0.6455, 0.8663], ["O", 0.0313, 0.3143, 0.769], ["O", 0.018, 0.4958, 0.619], ["O", 0.3954, 0.9622, 0.7407], ["O", 0.0742, 0.6219, 0.825], ["O", 0.6146, 0.7217, 0.8986], ["Sr", 0.5666, 0.4784, 0.7174], ["Hf", 0.2958, 0.8427, 0.6441], ["O", 0.3166, 0.4112, 0.7324], ["O", 0.1889, 0.6536, 0.6671], ["O", 0.0375, 0.1757, 0.7129], ["Sr", 0.1133, 0.1265, 0.7585], ["O", 0.6635, 0.1629, 0.7727], ["Hf", 0.3345, 0.1215, 0.817], ["Sr", 0.1741, 0.8123, 0.7682], ["O", 0.7886, 0.6363, 0.9629], ["O", 0.1306, 0.0663, 0.8192], ["O", 0.0797, 0.1259, 0.9184], ["O", 0.3362, 0.1785, 0.7755], ["Sr", 0.5434, 0.704, 0.6492], ["O", 0.2372, 0.9726, 0.91], ["O", 0.8027, 0.1153, 0.6202], ["Hf", 0.1881, 0.3485, 0.6985], ["Sr", 0.952, 0.6629, 0.9279], ["Hf", 0.4846, 0.1448, 0.7584], ["O", 0.6739, 0.5363, 0.7649], ["O", 0.497, 0.9866, 0.9623], ["Sr", 0.5293, 0.3521, 0.9379], ["O", 0.8076, 0.3831, 0.6776], ["O", 0.1428, 0.8248, 0.6167], ["O", 0.2983, 0.6818, 0.7598], ["Hf", 0.1679, 0.0269, 0.9425], ["O", 0.1074, 0.6005, 0.9097], ["O", 0.501, 0.5426, 0.9599], ["O", 0.9865, 0.9738, 0.6182], ["O", 0.5347, 0.2854, 0.8173], ["O", 0.4099, 0.0044, 0.8013], ["O", 0.1232, 0.953, 0.7282], ["O", 0.149, 0.8493, 0.9619], ["O", 0.9609, 0.7018, 0.8753], ["Hf", 0.0032, 0.8059, 0.7029], ["O", 0.7757, 0.9338, 0.7453], ["Hf", 0.7606, 0.8903, 0.7045], ["Sr", 0.0562, 0.3897, 0.8202], ["O", 0.1145, 0.4721, 0.7182], ["Hf", 0.2204, 0.4765, 0.7598], ["Hf", 0.4093, 0.0192, 0.8834], ["O", 0.1916, 0.34, 0.6198], ["Sr", 0.6526, 0.9345, 0.8711], ["O", 0.927, 0.6469, 0.6685], ["Hf", 0.0101, 0.5227, 0.6891], ["Hf", 0.7692, 0.6978, 0.8767], ["Sr", 0.6491, 0.1311, 0.6531], ["Hf", 0.6412, 0.1139, 0.9347], ["O", 0.0074, 0.0142, 0.9665], ["O", 0.4979, 0.5213, 0.6176], ["O", 0.3533, 0.1965, 0.6199], ["Sr", 0.8463, 0.2038, 0.7351], ["O", 0.6527, 0.748, 0.7912], ["O", 0.4235, 0.9372, 0.6747], ["O", 0.7993, 0.1067, 0.9099], ["O", 0.6855, 0.5727, 0.8451], ["O", 0.5726, 0.4426, 0.6648], ["Sr", 0.3543, 0.7557, 0.7111], ["Hf", 0.7528, 0.4809, 0.6489], ["Hf", 0.8806, 0.0191, 0.9357], ["O", 0.1755, 0.5524, 0.9716], ["O", 0.5098, 0.9471, 0.9094], ["Hf", 0.6481, 0.1585, 0.8165], ["O", 0.5695, 0.7424, 0.6987], ["O", 0.8238, 0.656, 0.6201], ["Sr", 0.0626, 0.3654, 0.9095], ["O", 0.3419, 0.1308, 0.86], ["O", 0.2881, 0.4606, 0.7958], ["O", 0.678, 0.2899, 0.9603], ["O", 0.1101, 0.4591, 0.8661], ["O", 0.0479, 0.6683, 0.7189], ["Hf", 0.9881, 0.8243, 0.6404], ["Sr", 0.8465, 0.5586, 0.8105], ["Hf", 0.7727, 0.7396, 0.7619], ["O", 0.5576, 0.1992, 0.9084], ["O", 0.6999, 0.8555, 0.9596], ["O", 0.8071, 0.3349, 0.8287], ["Hf", 0.3785, 0.3526, 0.6433]]}, "definitions": "The barrier for holes is the channel's valence edge less the insulator's, and that for electrons is the insulator's conduction edge less the channel's. By our own rule, the glass's valence edge passes over one filled level for every 20 anions, which in oxides usually puts it 0.2 to 0.7 eV under the highest, and with nitrogen can put it further. Its conduction edge passes over up to as many empty levels that are spread over fewer than ten atoms.", "run_times": ["r²SCAN and HSE06 on the channel's crystal (4 atoms): 11 s on 16 vCPUs (Intel Xeon).", "melt, quench and vibrations of the glass with PET-MAD, 6 runs (100 atoms): 870 to 2,480 s each on 4 vCPUs (AMD EPYC, Intel Xeon).", "r²SCAN relaxation of the glass in the DFT code, 6 runs (100 atoms): 321 to 1,198 s each on 16 vCPUs (AMD EPYC, Intel Xeon).", "levels of the glass in the DFT code, once with HSE06 and twice with dielectric-dependent PBE0, 6 runs (100 atoms): 383 to 1,085 s each on 16 vCPUs (AMD EPYC, Intel Xeon).", "melt and quench of the insulator on the channel with PET-MAD, 10 runs (282 atoms): 1,141 to 1,370 s each on 16 vCPUs (AMD EPYC).", "r²SCAN relaxation of the stack in the DFT code, 10 runs (372 atoms): 499 to 1,784 s each on 16 vCPUs (Intel Xeon)."]}